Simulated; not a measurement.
{"formula": "TmHg", "space_group": "Pm-3m", "property": "relaxed structure and formation energy", "method": {"name": "r²SCAN", "program": "our DFT code", "known_error": "On compounds of trivalent lanthanides with 4f in the core in our tests, it missed measured volumes by 1.5% and five formation enthalpies by 0.1 eV per atom on average. Its competing phases and elements may have used one too. Put on one zero, their energies agreed within 0.13 meV per atom in nine of ten, but about one magnetic run in fifty ended in another state."}, "notes": ["A learned potential took the relaxation's first steps, and DFT finished it. No distortion of lower symmetry was looked for, except any that an order of spins or orbitals brings, so the crystal may be unstable against one.", "The values with spin–orbit coupling rest on a further run, with no atom moved. All the others leave it out. In our tests on six compounds, our DFT code and VASP differed by 0.01 eV per atom on average in the coupling's effect on the formation energy. The coupling's change in the states at the Fermi level is from a coarse mesh of k-points, which in our tests left it up to 0.06 per eV per atom off.", "The hull is built from a list of measured and predicted phases of these elements, in the same method. Most of those were relaxed by a learned potential and then loosely by DFT, which in a few left the potential's cell as it was.", "The states at the Fermi level are averaged over about 0.1 eV.", "Our list of phases has no other structure of this formula, so none was compared.", "Tm is calculated as trivalent, with its 4f electrons held in the core, so their moment and levels are left out. Its PAW file is pslibrary's, regenerated with an added f projector that was set by agreement with VASP.", "Its values with spin–orbit coupling are our DFT code's without it, plus the changes that VASP finds in r²SCAN, since our DFT code can't add it with our PAW files that hold 4f electrons in the core."], "structure": {"cell": {"a": 3.639}, "sites": [["Tm", "1a", 0, 0, 0], ["Hg", "1b", 0.5, 0.5, 0.5]], "relaxed_in": "r²SCAN", "before_relaxation": {"source": "a measured one from the Crystallography Open Database", "space_group": "Pm-3m", "cell": {"a": 3.632}, "sites": [["Tm", "1a", 0, 0, 0], ["Hg", "1b", 0.5, 0.5, 0.5]]}}, "values": {"formation_energy_eV_per_atom": -0.571, "energy_above_hull_meV_per_atom": 0, "band_gap_eV": 0.0, "states_at_fermi_level_per_eV_per_atom": 0.57, "unenhanced_sommerfeld_coefficient_mJ_per_K2_per_mol_of_atoms": 1.34, "density_g_per_cm3": 12.74, "volume_Å3_per_atom": 24.09, "magnetic_order_without_4f_moments": "none", "formation_energy_with_spin_orbit_eV_per_atom": -0.598, "band_gap_with_spin_orbit_eV": 0.0, "states_at_fermi_level_with_spin_orbit_per_eV_per_atom": 0.58, "dimensions_of_bonding": 3, "is_polar": false, "nearest_neighbours_Å": {"Tm–Hg": 3.15}, "neighbours": {"Tm": "8 Hg at 3.15 Å and 6 Tm at 3.64 Å", "Hg": "8 Tm at 3.15 Å [cube]"}, "shortest_distances_of_other_pairs_Å": {"Hg–Hg": 3.64}, "lowest_mixture_of_other_formulas": [{"formula": "Tm3Hg5", "space_group": "Cmcm", "share_of_atoms": 0.571, "formation_energy_eV_per_atom": -0.503, "structure_is_from": "OQMD"}, {"formula": "Tm2Hg", "space_group": "Pnma", "share_of_atoms": 0.429, "formation_energy_eV_per_atom": -0.463, "structure_is_from": "OQMD"}], "energy_above_that_mixture_meV_per_atom": -85}, "measured": ["Measured at an unlisted temperature: a = 3.632 Å (Iandelli and Palenzona, Journal of the Less-Common Metals 9, 1, 1965; COD 1523867). The relaxed volume is 0.6% larger.", "Measured: volume 23.96 Å³/atom (diffraction)."], "notes_on_the_results": {"notes": ["The formation energy is relative to hcp Tm (with weak ferromagnetic 5d moments in r²SCAN; another order or stacking of that metal may lie slightly lower) and solid Hg.", "The relaxed crystal is itself among the listed phases, one from the Materials Project, and the Materials Project or the COD lists a sample in its space group.", "Formation energies here have false steps from one lanthanide to the next. The energy above the hull mostly cancels these steps. These calculations overstate the lanthanides' contraction. In our r²SCAN tests against measured cells, insulators' volumes were typically 2% too large with Pr or Nd and 1 to 2% too small with Dy to Tm, against 0.5% too large with Y, La or Lu.", "No lower state came from starting with parallel or opposed spins.", "In r²SCAN the crystal came out without moments, but a metal with much Tm can have a lower state with weak 5d moments, as the element has. Its formation energy, and any height above the hull, would then be slightly too high."]}, "run_times": {"relaxation_and_ground_state": ["Our DFT code, r²SCAN single point, 8 runs: from 4 s (2 atoms, 256 k-points, spin-polarised) to 7 s (4 atoms, 512 k-points, spin-polarised, light settings) on 4 vCPUs, summing to 49 s.", "Our DFT code, r²SCAN relaxation, 2 runs (2 atoms): 6 s (2,048 k-points, 5 steps) and 17 s (4,394 k-points, 6 steps) on 4 vCPUs.", "Our DFT code, r²SCAN single point with band energies (2 atoms, 11×11×11 k-mesh, bands at 176 k-points): 6 s on 4 vCPUs (AMD EPYC)."]}}